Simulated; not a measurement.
{"formula": "Co1.5Ni0.5B", "space_group": "I4/mcm", "property": "random alloy", "of": {"alloy": "(Co1-xNix)2B", "x": 0.25}, "method": {"name": "r²SCAN on a special quasirandom cell of 48 atoms, at 0 K and without the entropy of mixing", "program": "The DFT code, and icet 4.0 for the arrangement", "known_error": "We have no test on such alloys, and in our tests on eight alloys of two metals, the mixing energy missed the measured or fitted one by 17 meV per atom on average, and by 48 in Cu–Au."}, "notes": ["In our tests on metals, r²SCAN made strong magnets' moments 14% too large on average, and gave moments to many that have no magnetic order, which can also shift a mixing energy.", "r²SCAN puts the magnetic metals Cr, Fe and Co too low in energy beside many of their compounds, so one that has been made can seem unstable, most of all where that element is among its competing phases. In our tests, the formation energies of CoSb, Co₂P, Zr₂Co, HfCo₂, FeGe, FeSi and Cr₃Si lay about 0.1 to 0.2 eV per atom above measured ones, but those of Pt's alloys with Cr or Fe (CrPt₃, FePt, FePt₃ and Fe₃Pt) lay about as far below."], "values": {"mixing_energy_meV_per_atom": 20.4, "interaction_parameter_eV_per_shared_site": 0.163, "formation_energy_eV_per_atom": -0.188, "net_spin_moment_μB_per_atom": 0.71, "mean_sizes_of_spin_moments_in_atomic_spheres_μB": {"Co": 1.42, "Ni": 0.31, "B": 0.06}, "density_g_per_cm3": 8.27, "volume_Å3_per_atom": 8.6, "volume_above_vegards_law_percent": 0.3}, "structure": {"cell": {"a": 4.954, "c": 4.206}, "sites": [[{"Co": 0.75, "Ni": 0.25}, "8h", 0.1676, 0.6676, 0], ["B", "4a", 0, 0, 0.25]], "relaxed_in": "r²SCAN", "starting_structure": "one between the relaxed Co2B and Ni2B, both begun in the structure of Co2B, which is a measured one from the Crystallography Open Database"}, "ground_state": {"method": "r²SCAN", "program": "dft", "energy_above_hull_meV_per_atom": 27}, "notes_on_the_results": {"notes": ["Among measured and predicted phases the hull is of CoB (Pnma), Ni2B (I4/mcm) and Co, and lies 7 meV per atom below the end members in this structure, from which the mixing energy is taken.", "The mixing energy takes the end members on the cell's own k-points, and would be 20.4 meV per atom with them on their usual meshes. In our tests on small cells of metals, the k-points left errors of up to 4 meV per atom in the mixing energy.", "The cell's spins were started in the ferromagnetic order that was found for Co2B. No other start was tried, so a lower state may exist, and a real alloy's spins may be disordered. The mixing energy is taken from each end member's own lowest state, which for Ni2B has no moments.", "The structure is the supercell's average, in Co2B's symmetry, and the atoms lie up to 0.05 Å from its sites. A learned potential took the relaxation's first steps, and DFT finished it.", "The formation energy is relative to ferromagnetic fcc Co (lower in r²SCAN than its usual form), ferromagnetic fcc Ni and α-rhombohedral B."]}, "run_times": {"this_property": ["r²SCAN single point, 13 runs: from 7 s (6 atoms, 864 k-points, light settings) to 22 s (6 atoms, 12×12×12 k-mesh, spin-polarised) on 4 vCPUs, summing to 3.3 min.", "r²SCAN relaxation, 5 runs (spin-polarised): from 14 s (6 atoms, 9×9×9 k-mesh, 6 steps) to 39 s (24 atoms, 192 k-points, 7 steps) on 4 vCPUs (Intel Xeon), summing to 2.5 min.", "r²SCAN relaxation (12 atoms, 405 k-points, spin-polarised, 10 steps): 25 s on 16 vCPUs (AMD EPYC).", "r²SCAN single point (6 atoms, 864 k-points, spin-polarised, light settings): 5.1 min on 4 vCPUs (Intel Xeon Platinum 8488C).", "r²SCAN single point with band energies (6 atoms, 12×12×12 k-mesh, bands at 349 k-points, spin-polarised): 74 s on 4 vCPUs (AMD EPYC 7R43).", "The learned potential PET-OMat, first guess at the structure, which DFT may not use (6 atoms): 10 s on 4 vCPUs (AMD EPYC).", "r²SCAN single point, 13 runs: from 6 s (6 atoms, 864 k-points, light settings) to 17 s (6 atoms, 864 k-points, spin-polarised, light settings) on 4 vCPUs (AMD EPYC), summing to 2.3 min.", "r²SCAN single point (48 atoms, 6×6×6 k-mesh, spin-polarised): 4.9 min on 16 vCPUs (AMD EPYC).", "r²SCAN relaxation (6 atoms, 9×9×9 k-mesh, 9 steps): 11 s on 4 vCPUs (AMD EPYC).", "r²SCAN relaxation (48 atoms, 5×5×5 k-mesh, spin-polarised, 7 steps): 8.1 min on 16 vCPUs (AMD EPYC).", "r²SCAN single point with band energies (6 atoms, 864 k-points, bands at 349 k-points): 12 s on 4 vCPUs (AMD EPYC).", "The learned potential PET-OMat, relaxations of the shaken end members, with the choice of their supercell (48 atoms): 24 s on 4 vCPUs (AMD EPYC).", "icet and the learned potential PET-OMat, search for a special quasirandom structure, and its relaxation to start DFT from (48 atoms): 30 s on 4 vCPUs (AMD EPYC).", "Together these used 4.6 vCPU-hours.", "Its runs, timed or not, include those on its pure end members."]}}